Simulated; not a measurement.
{"formula": "NaCeScCl6", "space_group": "C2/c", "property": "magnetic ground state among collinear orders", "method": {"name": "r²SCAN+U (U = 1 eV on Ce)", "program": "dft", "known_error": "On oxides and halides of Ce and uranium we have tested it on only two measured magnets, which are too few to give its error."}, "notes": ["The moments are spins alone, and a site's is that within a sphere whose radius is about 0.4 of its atom's shortest bond."], "caution": "Some of these results are doubtful; see the notes after them.", "structure": {"cell": {"a": 6.91, "b": 11.62, "c": 12.365, "beta": 91.04}, "sites": [["Na", "4a", 0, 0, 0], ["Ce", "4e", 0, 0.3457, 0.25], ["Sc", "4e", 0, 0.6577, 0.25], ["Cl", "8f", 0.1513, 0.1791, 0.6322], ["Cl", "8f", 0.1581, 0.4833, 0.6213], ["Cl", "8f", 0.193, 0.1675, 0.1326]], "relaxed_in": "r²SCAN+U (U = 1 eV on Ce)", "starting_structure": "a calculated one from the Alexandria database"}, "values": {"magnetic_order": "ferromagnetic", "kind_of_order_is_decided_in_this_method": false, "net_moment_μB_per_formula_unit": 2.0, "magnetisation_T": 0.094, "site_moments_μB": {"Ce": 1.21, "Sc": 0.42}, "list_of_orders": [{"order": "spins opposed in all of the Sc–Sc pairs at 6.76 Å and all at 7.19 Å", "energy_meV_per_magnetic_atom": -0.2}, {"order": "spins opposed in all of the Sc–Sc pairs at 6.76 Å and half at 7.19 Å", "energy_meV_per_magnetic_atom": -0.1}, {"order": "spins opposed in all of the Sc–Sc pairs at 6.76 Å and none at 7.19 Å", "energy_meV_per_magnetic_atom": -0.1}, {"order": "spins opposed in half of the Sc–Sc pairs at 6.76 Å and half at 7.19 Å", "energy_meV_per_magnetic_atom": -0.1}, {"order": "parallel spins", "energy_meV_per_magnetic_atom": 0}, {"order": "Ce opposed to Sc (0.8 μB on Ce)", "energy_meV_per_magnetic_atom": 64}]}, "ground_state": {"method": "r²SCAN+U", "program": "dft", "energy_above_hull_meV_per_atom": 42}, "notes_on_the_results": {"notes": ["By their coarse meshes of k-points, the list's energies can be several meV off.", "The crystal's relaxation began in space group P-31c with 18 atoms in the primitive cell, and didn't keep that symmetry.", "The magnetic order is undecided, since the lowest states are too close to rank with confidence. One of them has opposed spins and no net moment, and the values are for another.", "No state is clearly lower than this one, of those found from 25 collinear starts. The list's distances and energies, per Ce or Sc atom, are from rougher runs with fewer k-points, on the structure relaxed from parallel spins. With the full k-points, and relaxed only where that promised a gain, the best other state lies 0.1 meV per Ce or Sc atom lower. That is so slight that parallel spins are shown by convention. The gap depends on the order: in r²SCAN+U and on the same k-points, another state, with opposed spins and no net moment, has a gap that is 0.10 eV wider. The list leaves out further states, from −0.1 up.", "The electrons with a U may settle in several states, and this is the lowest that a search found in this cell. The moment on Ce is the spin alone, without the orbital moment, which opposes the spin and is usually larger. A run that starts from free atoms' orbitals, with high parallel spins, ends instead in a metal. That lies 9 meV per atom above the lowest state that a search of the orbitals finds, with both on a starting guess that a learned potential had relaxed and DFT hadn't.", "The crystal has moments on Sc, which has no U, and in our tests on such compounds the gap in r²SCAN+U was typically a third of HSE06's."]}}